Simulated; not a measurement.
{"formula": "CaWO4", "space_group": "P2/c", "property": "electronic permittivity and Born charges", "method": {"name": "HSE06 perturbation theory, with the ions held, on the structure from r²SCAN", "program": "dft", "known_error": "In our tests of HSE06 on 19 crystals without moments, the electronic permittivity was typically 2% from the measured one, and at worst 35% too low."}, "notes": ["The indices and the reflectance, at normal incidence, hold well below the gap and above the vibrations, and the polarisability is by Clausius and Mossotti's relation. A single permittivity is a mean over directions, and the single index and the reflectance follow from the mean electronic permittivity. The principal indices are listed lowest first, and the birefringence is their spread.", "Tensors have x along a and y in the plane of a and b, and a Born tensor is that of the atom at its site's listed position, with a row for each direction of the field. An element's sites are numbered in the structure's order.", "The structure's stability wasn't tested in HSE06.", "The values leave out spin–orbit coupling.", "The remaining notes are on the crystal's structure and ground state.", "In a wide-gap oxide of Ti, V, Nb, Ta, Mo or W, the gap in r²SCAN is typically 0 to 15% below the measured edge of absorption, by our tests."], "caution": "The crystal's structure or ground state is in some doubt; see the notes after the results.", "structure": {"cell": {"a": 5.161, "b": 5.713, "c": 5.189, "beta": 94.28}, "sites": [["Ca", "2e", 0, 0.2209, 0.25], ["W", "2f", 0.5, 0.6844, 0.25], ["O", "4g", 0.2647, 0.1157, 0.6121], ["O", "4g", 0.2901, 0.4169, 0.0164]], "relaxed_in": "r²SCAN", "starting_structure": "a guess, made by putting other elements into another crystal's structure, and relaxing or resizing it with learned potentials"}, "values": {"electronic_permittivity": 3.72, "refractive_index": 1.93, "principal_refractive_indices": [1.904, 1.904, 1.976], "birefringence": 0.072, "reflectance_below_the_gap": 0.101, "electronic_polarisability_Å3_per_formula_unit": 8.66, "electronic_permittivity_tensor": [[3.63, 0, 0.02], [0, 3.63, 0], [0.02, 0, 3.9]], "born_charges_e": [{"site": "Ca", "mean": 2.8, "tensor": [[3.37, 0, 0.12], [0, 2.45, 0], [0.04, 0, 2.57]]}, {"site": "W", "mean": 5.49, "tensor": [[4.76, 0, -0.01], [0, 5.47, 0], [0.25, 0, 6.24]]}, {"site": "O1", "mean": -1.98, "tensor": [[-2.11, -0.98, -0.73], [-1.2, -2.19, -0.56], [-0.91, -0.47, -1.63]]}, {"site": "O2", "mean": -2.17, "tensor": [[-1.96, -0.05, 0.68], [-0.05, -1.77, -0.79], [0.77, -0.91, -2.78]]}]}, "measured": ["Measured on CaWO4 (scheelite, I41/a): electronic permittivity 3.75 (along c).", "Measured on CaWO4 (I41/a): electronic permittivity 3.5 (single crystal, along c).", "Measured on CaWO4 (I41/a): refractive index 1.92 (at 430 nm).", "Measured on CaWO4 (tetragonal, I41/a): refractive index 1.92 (anisotropic).", "Measured on CaWO4 (scheelite, I41/a): refractive index 1.9 (at 589 nm).", "Measured on CaWO4 (scheelite, I41/a): size of the birefringence 0.017 (single crystal, natural gem mineral).", "Measured on CaWO4 (scheelite, I41/a): size of the birefringence 0.016 (single crystal, at 589 nm).", "Measured on CaWO4 (scheelite, I41/a): size of the birefringence 0.017 (at 589 nm)."], "ground_state": {"method": "r²SCAN", "program": "dft", "energy_above_hull_meV_per_atom": 33, "magnetic_order": "none"}, "notes_on_the_results": {"notes": ["The remaining notes are on the crystal's structure and ground state.", "The crystal lies 33 meV per atom above another structure of this formula, a measured one (COD 9009627) in space group I4_1/a."]}, "run_times": {"this_property": ["HSE06 single point (12 atoms, 3×3×3 k-mesh): 9 s on 16 vCPUs (AMD EPYC).", "HSE06 DFPT permittivity and Born charges with their ground state (12 atoms, 3×3×3 k-mesh, further k-points of its own for the field's response): 33 s on 16 vCPUs (AMD EPYC).", "Together these used 11 vCPU-minutes."]}}